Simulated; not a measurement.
{"material": "amorphous SiO₂/largely crystalline HfO₂ with an oxide layer of 75% Ga and 25% Y", "family": "dipole layers between amorphous silica and largely crystalline hafnia", "design": {"dopant": "Ga", "codopant": "Y", "share": 25}, "added_cations_1e14_per_cm2": {"Ga": 5.44, "Y": 1.81}, "method": "Learned potentials made this structure. NEP89 quenched the two films, and PET-MAD relaxed them, and then, with every mass set to 25 u, melted the middle of the stack at 5000 K, held it at 3200 K for 4.5 ps, cooled it to 1400 K in 9 ps and then to 100 K, and relaxed it. r²SCAN at 500 eV (PAW, Γ point, dipole correction) then relaxed it for up to 12 steps, towards 0.12 eV/Å. Atoms tagged 0 stayed where the potentials put them, and those tagged 2 moved as one body. The undoped stacks' and crystalline oxides' values were calculated beforehand in the DFT code, with the same PAW files. A threshold shift is the vacuum step of a blank, which is the same stack with a layer of HfO₂, less this stack's.", "check_against_measurements": "This method missed its check: for six elements, differences between mean shifts were 0.32 V off, where 0.25 was allowed and predicting no change gives 0.44. That supports a large change's direction, and not its size. The other quantities are unchecked. No measured shift was compared for Ga. Measured with Y alone, in other stacks: −0.14 V for 0.1 nm of its oxide, and −0.22 V for 0.7 nm (Zheng et al., IEEE Transactions on Electron Devices, 2022).", "limits": "There is no silicon channel, gate metal or fixed charge, and the layer was put at the interface by hand. The potentials have no explicit long-range electrostatics. PET-MAD's energies favour large dipoles more than r²SCAN's do, so it probably exaggerates differences between layers. The slab's free faces can set its gap. The melt's height is fixed by an assumed volume for each oxide, which the added thickness mostly repeats.", "note": "This is one small glass. Its step scatters from glass to glass by 0.6 to 1.2 V, depending on the layer, so only the mean of many is a prediction. A state's shares are as the DFT code divides it among the atoms, and another division would give other shares.", "zero_of_the_shifts": "The blank only adds HfO₂ to HfO₂, which should shift nothing, yet its vacuum step lies 0.26 ± 0.05 V from that of the stack with no layer, for an unknown cause. So the zero of these shifts is unsure by about that much, and those from the blank were mostly more negative than the measured ones. This layer's mean shift is negative from the blank and positive from the stack with no layer, so the calculation doesn't show which way it moves a threshold.", "threshold_shift_of_all_cells_V": {"mean": -0.03, "standard_error": 0.063, "cells": 128, "mean_from_the_stack_with_no_layer": 0.234}, "r2SCAN": {"vacuum_step_hafnia_less_silica_eV": -1.454, "slab_gap_eV": 4.122, "highest_filled_state_shares": {"Si": 0.0, "O": 0.94, "Hf": 0.06, "Ga": 0.0, "Y": 0.0}, "lowest_empty_state_shares": {"Si": 0.02, "O": 0.54, "Hf": 0.19, "Ga": 0.22, "Y": 0.02}, "threshold_shift_V": -0.147, "largest_force_left_eV_per_angstrom": 0.684, "dopants": {"Ga": {"effective_coordination_number": 4.25, "oxygen_bond_angstrom": 1.899, "share_of_its_oxygens_on_Si": 0.35, "share_of_its_oxygens_on_Hf": 0.7}, "Y": {"effective_coordination_number": 5.49, "oxygen_bond_angstrom": 2.301, "share_of_its_oxygens_on_Si": 0.42, "share_of_its_oxygens_on_Hf": 0.58}}, "Si_O_Si_bridges": 40, "oxygens_on_one_Si": 16, "O_O_bonds": 0}, "structure_from_the_learned_potentials": {"cell_angstrom": [10.5, 10.5, 29.0], "elements": "Si Si Si Si O Si O O O O O O O O Si O Si O O O O Si Si O Si O Si Si O Si O Si O O Si O O Si Si O Si O O O Si O Si O O O O O O O O Si O O O Si O O O O O O Si O O O Si O O O O Hf Hf Hf O O Hf O Hf O Hf O O Hf O O Hf Hf O O Hf Hf O O Hf Hf O O O O Hf O O Hf O Hf O O Hf O O O O O O O Hf O O O O Hf Hf O O O O O Hf Hf O O O O O O O O Hf Hf Ga O Y O O O O O O Ga O Ga Y Ga O O O Ga O Ga", "tags": "10110101010010101001100110010000001010010001110011011111001011010101111012222222211112211112212111111122111221212121221211121121221112221212222211111111111111111111", "positions_angstrom": [[6.334, 7.725, 12.781], [0.029, 0.477, 6.487], [5.602, 1.28, 11.116], [1.886, 0.463, 10.106], [0.359, 4.674, 5.848], [8.256, 2.591, 11.688], [9.82, 3.483, 7.87], [7.386, 7.862, 11.548], [0.684, 6.24, 8.057], [9.606, 8.882, 12.517], [0.181, 1.954, 5.835], [3.672, 9.9, 8.139], [9.889, 7.478, 10.348], [10.15, 7.222, 5.859], [4.476, 3.932, 9.777], [7.643, 7.976, 5.937], [10.28, 6.19, 9.442], [6.54, 6.491, 7.735], [8.519, 3.264, 5.567], [5.491, 0.05, 10.048], [6.807, 8.522, 19.339], [5.299, 6.483, 8.747], [2.772, 0.63, 7.538], [0.201, 1.795, 15.258], [8.87, 8.46, 11.186], [7.267, 3.893, 7.789], [9.726, 9.904, 9.008], [9.266, 1.272, 15.884], [4.418, 3.445, 8.238], [9.18, 8.419, 6.363], [9.658, 9.838, 5.688], [4.358, 3.107, 6.668], [4.987, 6.878, 5.656], [2.139, 1.494, 8.766], [1.838, 4.794, 11.349], [1.559, 10.446, 6.695], [5.548, 6.339, 12.697], [0.732, 6.16, 6.427], [6.57, 6.749, 6.146], [5.017, 7.983, 9.456], [3.713, 6.039, 6.319], [9.44, 8.628, 7.982], [3.912, 6.239, 7.923], [5.204, 2.694, 10.487], [4.383, 9.475, 9.544], [3.615, 5.97, 14.452], [8.556, 4.02, 8.744], [9.779, 0.637, 7.932], [7.113, 1.39, 11.654], [2.289, 6.13, 12.157], [2.232, 6.563, 5.926], [1.763, 1.302, 11.432], [5.393, 5.295, 9.831], [2.365, 8.2, 13.619], [8.386, 3.204, 10.154], [2.313, 6.573, 13.71], [7.074, 5.351, 5.496], [8.817, 5.601, 9.067], [9.62, 1.899, 12.218], [9.993, 3.36, 6.258], [0.597, 5.175, 10.389], [4.553, 1.028, 12.381], [3.708, 4.437, 5.971], [0.692, 9.957, 9.707], [3.584, 1.677, 6.579], [3.02, 4.234, 10.39], [7.146, 3.866, 6.165], [8.224, 2.56, 16.056], [3.105, 9.821, 10.585], [8.636, 9.75, 10.172], [4.936, 5.259, 13.757], [5.812, 2.971, 5.934], [0.679, 0.353, 19.694], [0.894, 6.746, 23.451], [7.897, 6.745, 23.444], [4.396, 0.126, 21.973], [6.146, 2.791, 23.074], [7.896, 0.128, 21.975], [6.146, 4.262, 21.681], [9.648, 6.79, 21.488], [9.645, 2.79, 23.08], [4.308, 7.872, 18.57], [3.38, 9.864, 13.123], [0.868, 5.547, 19.864], [0.6, 9.597, 18.088], [6.147, 6.789, 21.488], [9.647, 4.262, 21.69], [0.991, 3.999, 18.241], [1.87, 2.303, 17.414], [4.508, 5.648, 19.87], [7.693, 9.824, 18.188], [7.897, 5.376, 21.971], [7.892, 3.938, 23.501], [2.443, 5.293, 17.83], [0.896, 5.378, 21.976], [8.128, 4.263, 17.421], [1.111, 2.862, 19.834], [10.019, 5.525, 17.589], [0.871, 2.008, 13.084], [2.619, 1.575, 19.309], [2.79, 10.461, 17.841], [6.727, 3.375, 18.446], [2.643, 1.542, 21.491], [2.645, 9.514, 21.69], [2.215, 0.898, 15.811], [8.635, 0.142, 14.916], [9.324, 7.648, 15.801], [0.894, 0.128, 21.977], [6.148, 1.539, 21.491], [6.152, 6.702, 19.227], [2.642, 6.793, 21.493], [6.884, 9.011, 16.538], [4.396, 5.377, 21.972], [8.026, 5.775, 19.739], [4.398, 6.743, 23.446], [5.289, 9.005, 12.882], [9.645, 9.513, 21.685], [4.397, 3.936, 23.499], [4.303, 0.258, 19.932], [6.147, 9.511, 21.684], [5.893, 1.891, 19.381], [7.98, 0.776, 19.725], [9.352, 8.592, 18.574], [0.895, 1.496, 23.452], [9.424, 0.523, 17.402], [9.8, 6.759, 19.33], [2.646, 2.79, 23.077], [1.564, 0.12, 13.785], [7.894, 9.187, 23.501], [0.893, 9.188, 23.502], [7.063, 7.901, 14.225], [4.153, 2.76, 19.258], [2.793, 6.563, 19.233], [2.645, 8.041, 23.078], [4.397, 9.185, 23.501], [0.896, 3.939, 23.504], [0.917, 6.373, 14.556], [7.896, 1.496, 23.45], [1.255, 7.905, 18.881], [4.395, 1.494, 23.446], [2.646, 4.263, 21.688], [9.645, 1.542, 21.494], [6.146, 8.039, 23.074], [9.645, 8.04, 23.074], [7.252, 3.486, 14.512], [4.492, 3.98, 12.897], [6.41, 10.228, 14.711], [7.012, 6.2, 17.381], [7.832, 3.675, 12.802], [0.996, 9.758, 16.181], [9.515, 3.171, 18.444], [8.549, 4.945, 15.464], [3.96, 10.395, 14.964], [9.741, 1.732, 19.597], [2.751, 2.301, 14.463], [7.485, 7.321, 15.936], [0.055, 8.902, 14.335], [10.03, 5.975, 15.652], [6.043, 1.963, 14.561], [5.994, 4.817, 14.898], [1.33, 3.802, 12.498], [4.442, 2.401, 13.751], [5.858, 0.395, 17.958], [4.43, 9.687, 18.409]]}, "structure_after_r2SCAN": {"cell_angstrom": [10.5, 10.5, 29.0], "elements": "Si Si Si Si O Si O O O O O O O O Si O Si O O O O Si Si O Si O Si Si O Si O Si O O Si O O Si Si O Si O O O Si O Si O O O O O O O O Si O O O Si O O O O O O Si O O O Si O O O O Hf Hf Hf O O Hf O Hf O Hf O O Hf O O Hf Hf O O Hf Hf O O Hf Hf O O O O Hf O O Hf O Hf O O Hf O O O O O O O Hf O O O O Hf Hf O O O O O Hf Hf O O O O O O O O Hf Hf Ga O Y O O O O O O Ga O Ga Y Ga O O O Ga O Ga", "tags": "10110101010010101001100110010000001010010001110011011111001011010101111012222222211112211112212111111122111221212121221211121121221112221212222211111111111111111111", "positions_angstrom": [[6.211, 7.892, 12.465], [0.029, 0.477, 6.487], [5.716, 1.314, 11.029], [1.926, 0.431, 10.071], [0.359, 4.674, 5.848], [8.35, 2.529, 11.619], [9.82, 3.483, 7.87], [7.388, 7.876, 11.348], [0.684, 6.24, 8.057], [9.533, 8.938, 12.509], [0.181, 1.954, 5.835], [3.672, 9.9, 8.139], [9.932, 7.484, 10.354], [10.15, 7.222, 5.859], [4.537, 3.928, 9.762], [7.643, 7.976, 5.937], [10.286, 6.184, 9.436], [6.54, 6.491, 7.735], [8.519, 3.264, 5.567], [5.519, 0.12, 9.933], [7.296, 8.483, 18.924], [5.299, 6.483, 8.747], [2.772, 0.63, 7.538], [0.17, 1.772, 15.059], [8.88, 8.477, 11.148], [7.267, 3.893, 7.789], [9.726, 9.904, 9.008], [9.388, 1.293, 15.947], [4.418, 3.445, 8.238], [9.18, 8.419, 6.363], [9.658, 9.838, 5.688], [4.358, 3.107, 6.668], [4.987, 6.878, 5.656], [2.139, 1.494, 8.766], [1.874, 4.755, 11.284], [1.559, 10.446, 6.695], [5.47, 6.477, 12.374], [0.732, 6.16, 6.427], [6.57, 6.749, 6.146], [5.065, 7.996, 9.425], [3.713, 6.039, 6.319], [9.44, 8.628, 7.982], [3.912, 6.239, 7.923], [5.397, 2.758, 10.433], [4.451, 9.482, 9.5], [3.753, 6.147, 14.326], [8.556, 4.02, 8.744], [9.779, 0.637, 7.932], [7.218, 1.328, 11.588], [2.381, 6.09, 12.039], [2.232, 6.563, 5.926], [1.981, 1.102, 11.513], [5.407, 5.306, 9.826], [2.432, 8.289, 13.304], [8.428, 3.168, 10.113], [2.446, 6.683, 13.533], [7.074, 5.351, 5.496], [8.817, 5.601, 9.067], [9.73, 1.809, 12.064], [9.993, 3.36, 6.258], [0.626, 5.148, 10.342], [4.662, 1.157, 12.282], [3.708, 4.437, 5.971], [0.7, 9.962, 9.716], [3.584, 1.677, 6.579], [3.077, 4.131, 10.401], [7.146, 3.866, 6.165], [8.317, 2.485, 16.172], [3.153, 9.776, 10.518], [8.647, 9.783, 10.162], [5.06, 5.467, 13.574], [5.812, 2.971, 5.934], [1.149, 0.358, 19.436], [1.348, 6.672, 23.084], [8.351, 6.672, 23.077], [4.85, 0.053, 21.607], [6.6, 2.718, 22.707], [8.35, 0.055, 21.608], [6.6, 4.188, 21.314], [10.102, 6.717, 21.122], [10.099, 2.717, 22.714], [4.707, 7.789, 18.3], [3.322, 10.044, 12.734], [1.301, 5.485, 19.503], [1.076, 9.515, 17.93], [6.601, 6.716, 21.121], [10.101, 4.188, 21.323], [1.434, 3.914, 17.899], [2.202, 2.171, 17.073], [4.929, 5.551, 19.52], [8.095, 9.635, 17.584], [8.351, 5.303, 21.604], [8.346, 3.865, 23.134], [2.847, 5.246, 17.437], [1.35, 5.305, 21.61], [8.504, 4.252, 17.386], [1.84, 2.96, 19.489], [10.388, 5.524, 17.26], [0.905, 1.988, 13.062], [3.098, 1.524, 18.953], [3.201, 10.32, 17.504], [7.244, 3.331, 18.51], [3.097, 1.469, 21.124], [3.099, 9.441, 21.323], [2.426, 0.738, 15.588], [8.536, -0.043, 15.468], [9.127, 7.479, 15.331], [1.348, 0.055, 21.61], [6.602, 1.465, 21.124], [6.538, 6.68, 18.905], [3.096, 6.719, 21.126], [6.709, 8.659, 16.388], [4.85, 5.304, 21.606], [8.481, 5.716, 19.347], [4.852, 6.67, 23.08], [5.142, 9.113, 12.404], [10.099, 9.44, 21.318], [4.851, 3.863, 23.132], [4.801, 0.135, 19.535], [6.601, 9.437, 21.317], [6.355, 1.703, 19.017], [8.322, 0.538, 19.35], [9.806, 8.483, 18.07], [1.349, 1.423, 23.085], [9.916, 0.618, 17.4], [10.26, 6.72, 18.993], [3.1, 2.717, 22.71], [1.556, 0.084, 13.716], [8.348, 9.114, 23.135], [1.347, 9.115, 23.135], [6.826, 8.107, 13.956], [4.658, 2.625, 18.742], [3.222, 6.448, 18.888], [3.099, 7.968, 22.711], [4.851, 9.112, 23.134], [1.35, 3.865, 23.137], [1.052, 6.507, 14.407], [8.35, 1.422, 23.084], [1.685, 7.848, 18.727], [4.849, 1.421, 23.079], [3.1, 4.19, 21.321], [10.099, 1.468, 21.128], [6.6, 7.966, 22.707], [10.099, 7.966, 22.708], [7.388, 3.636, 14.447], [4.623, 4.092, 12.89], [6.332, 10.255, 14.784], [7.231, 5.99, 17.103], [7.963, 3.618, 12.727], [1.192, 9.606, 15.999], [9.992, 3.164, 18.333], [8.848, 4.649, 15.298], [4.076, 10.389, 14.698], [9.974, 1.488, 19.164], [2.824, 2.232, 14.247], [7.271, 7.046, 15.494], [0.204, 8.758, 14.2], [10.115, 5.949, 15.405], [6.13, 2.156, 14.555], [6.345, 5.301, 14.603], [1.347, 3.768, 12.424], [4.545, 2.49, 13.666], [6.292, 0.35, 17.411], [4.925, 9.575, 17.973]]}, "run_times": ["melt and quench of 2 cells with the learned potential PET-MAD, 64 runs (164 atoms): 2,656 to 9,174 s each on 4 vCPUs (AMD EPYC, Intel Xeon).", "r²SCAN relaxation, 128 runs (164 atoms): 116 to 869 s each on 16 vCPUs (AMD EPYC, Intel Xeon).", "HSE06 single point, 4 runs (164 atoms): 796 to 1,583 s each on 16 vCPUs (Intel Xeon)."]}